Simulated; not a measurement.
{"formula": "LiUBr2Cl4", "space_group": "C2", "property": "electric field gradients and quadrupole couplings", "method": {"name": "r²SCAN+rVV10", "program": "dft", "known_error": "In our tests on 74 crystals, none a known magnet or with a U, 83 quadrupole couplings lay typically 10% from the measured ones, but small ones can be far off, and in four salts with nearly degenerate d orbitals Fe's Mössbauer splittings were mostly 1.6 to 3 times too large."}, "notes": ["The gradients are for atoms at rest. Vzz is the tensor's principal value of largest size. A coupling is the size of eQVzz/h, for the isotope's tabulated quadrupole moment Q (Stone, IAEA, INDC(NDS)-0833, 2021). A site's number counts its element's sites in the structure's order.", "Spin–orbit coupling is left out, which can move the gradients at and beside U. In our tests it moved some heavy elements' by next to nothing, and Bi's in Bi₂Se₃ by over half.", "The gradients are those of the magnetic state, whose order, uneven filling of the orbitals or slight distortion can give a site a gradient or an asymmetry that the structure's symmetry forbids. Where it makes a site's atoms differ, the largest is given. An NQR line leaves out the hyperfine field of that order, which would split it.", "The remaining notes are on the crystal's structure and ground state.", "A partly filled 5f shell has several states in r²SCAN, and a calculation can end in one that is up to 0.1 eV per atom above the lowest, with another gap and another ranking of the magnetic orders.", "The ground state's moments on uranium are the spins alone, without the orbital moments that spin–orbit coupling brings. The real moments on uranium, and their order, may be quite different, or they may vanish.", "r²SCAN puts the filled 5f levels of uranium too high and the empty ones too low, so the real gap may be much wider than r²SCAN's, as it was by 1.5 to 2 eV in our tests of three dioxides.", "With spin–orbit coupling a gap in r²SCAN+rVV10 is usually too narrow, so it needn't be nearer the real one than the gap without.", "r²SCAN+rVV10 can choose the wrong magnetic order, or give one to a crystal that really has none."], "caution": "The crystal's structure or ground state is in some doubt; see the notes after the results.", "structure": {"cell": {"a": 6.539, "b": 11.123, "c": 6.533, "beta": 111.3}, "sites": [["Li", "2a", 0, 0, 0], ["U", "2b", 0, 0.1687, 0.5], ["Br", "4c", 0.2499, 0.9951, 0.7589], ["Cl", "4c", 0.2475, 0.3246, 0.7474], ["Cl", "4c", 0.2321, 0.1579, 0.2627]], "relaxed_in": "r²SCAN+rVV10", "starting_structure": "a calculated one, made by putting other elements into a structure from the Materials Project or the Crystallography Open Database and relaxing it with the learned potential PET-OMat"}, "values": {"sites": {"Li": {"Vzz_1e21_V_per_m2": -0.039, "asymmetry": 0.2, "isotope": "7Li", "quadrupole_coupling_size_MHz": 0.038, "highest_NQR_line_MHz": 0.019}, "U": {"Vzz_1e21_V_per_m2": null}, "Br": {"Vzz_1e21_V_per_m2": 11.3, "asymmetry": 0.67, "isotope": "79Br", "quadrupole_coupling_size_MHz": 84.6, "highest_NQR_line_MHz": 45.3}, "Cl1": {"Vzz_1e21_V_per_m2": 6.4, "asymmetry": 0.05, "Vzz_axis": "along its bonds to Li and U", "isotope": "35Cl", "quadrupole_coupling_size_MHz": 12.7, "highest_NQR_line_MHz": 6.33}, "Cl2": {"Vzz_1e21_V_per_m2": 4.26, "asymmetry": 0.75, "Vzz_axis": "towards a neighbouring U", "isotope": "35Cl", "quadrupole_coupling_size_MHz": 8.41, "highest_NQR_line_MHz": 4.59}}}, "ground_state": {"method": "r²SCAN+rVV10", "program": "dft", "energy_above_hull_meV_per_atom": 12, "magnetic_order": "antiferromagnetic"}, "notes_on_the_results": {"notes": ["In 10²¹ V/m², Vzz comes out as −5.95 (asymmetry 0.32) at U. That isn't given as a value, since the f shell may be partly filled, and this calculation can't be relied on for which of its orbitals are filled.", "By Löwdin's projections, Cl1's p orbital along the axis of Vzz holds 1.69 electrons, and the two across it 1.81 each on average; Cl2's p orbital along the axis of Vzz holds 1.69 electrons, and the two across it 1.81 each on average. These counts move charge from anions to cations, so they compare only between sites with like neighbours, and to about 0.03 electron. In our tests an imbalance of under 0.2 electron followed the gradient poorly.", "The remaining notes are on the crystal's structure and ground state.", "The crystal's relaxation moved far from the starting structure.", "The crystal's strongest bonds, judged by their lengths, formed chains before its relaxation, and now form a three-dimensional network."]}, "run_times": {"this_property": ["r²SCAN+rVV10 single point with electric field gradients (16 atoms, 96 k-points, spin-polarised): 78 s on 16 vCPUs (Intel Xeon).", "r²SCAN+rVV10 single point (16 atoms, 96 k-points, spin-polarised): 66 s on 16 vCPUs (Intel Xeon).", "Together these used 38 vCPU-minutes."]}}